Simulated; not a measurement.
{"formula": "Sr2SnSeS3", "space_group": "Ama2", "property": "Bader charges", "method": {"name": "r²SCAN+rVV10, with Bader's analysis of the density", "program": "our DFT code", "known_error": "In our tests on over 100 crystals, our DFT code's and VASP's mean charges of an element differed by 0.01 e in the median, and by about 0.3 e at most, in perchlorates, where our DFT code's match a calculation with all the electrons."}, "notes": ["A Bader charge is not an oxidation state: in a salt it's usually smaller, and in an alloy it also counts how the atoms share the space.", "Our own script averages the atoms' charges, and gives any maximum of the density on a bond between two like atoms of a non-metal or metalloid to those atoms.", "The values leave out spin–orbit coupling.", "The remaining notes are on the crystal's structure and ground state.", "The gap in r²SCAN+rVV10 is typically 20 to 30% too narrow, by our tests."], "values": {"mean_charges_e": {"Sr": 1.55, "Sn": 1.48, "Se": -1.08, "S": -1.17}, "mean_basin_volumes_Å3": {"Sr": 19.7, "Sn": 17.8, "Se": 34.2, "S": 33.8}}, "structure": {"cell": {"a": 9.982, "b": 10.459, "c": 7.426}, "sites": [["Sr", "4a", 0, 0, 0], ["Sr", "4b", 0.25, 0.1976, 0.4287], ["Sn", "4b", 0.25, 0.2711, 0.9441], ["Se", "4b", 0.25, 0.0567, 0.7784], ["S", "4b", 0.25, 0.4383, 0.7232], ["S", "8c", 0.0549, 0.2684, 0.1337]], "relaxed_in": "r²SCAN+rVV10", "starting_structure": "a calculated one, made by putting other elements into a structure from the Materials Project or the Crystallography Open Database and relaxing it with the learned potential PET-OMat"}, "ground_state": {"method": "r²SCAN+rVV10", "program": "our DFT code", "energy_above_hull_meV_per_atom": 42, "magnetic_order": "none"}, "run_times": {"this_property": ["Our DFT code, r²SCAN+rVV10 single point with Bader charges (14 atoms, 96 k-points): 44 s on 4 vCPUs (AMD EPYC)."]}}